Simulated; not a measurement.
{"material": "amorphous In₆₄Ga₂₃Hf₁₃ oxide", "nominal_atomic_percent": {"Ga": 8.97, "Hf": 5.07, "In": 24.95, "O": 61.01}, "how_its_cells_were_made": "The learned potential PET-MAD-S 1.6 cooled 6 melts of about 100 atoms (starting temperature 3300 to 3800 K) at 73 to 240 K/ps, with its pressure corrected to DFT's, to 45% of their starting temperature, and then to 300 K in a few ps. VASP, in r²SCAN+rVV10 without spin, then relaxed each glass's atoms and volume at 0 K. Springs kept the hot anions from pairing. So fast a quench leaves more disorder than a real glass has, and the composition may really crystallise or unmix.", "cell": "Number 2 of 6. One cell's values scatter about the glass's.", "atoms_in_the_cell": {"Ga": 9, "Hf": 5, "In": 25, "O": 61}, "structure": {"method": "A learned potential's quench, last relaxed in r²SCAN+rVV10 by our DFT code.", "cubic_cell_side_angstrom": 11.035, "positions_angstrom": {"Ga": [[11.0, 8.87, 4.96], [0.5, 2.49, 1.97], [8.07, 7.05, 5.29], [6.22, 4.38, 4.64], [9.75, 5.61, 8.02], [10.31, 1.0, 4.44], [4.43, 7.34, 9.34], [7.77, 6.18, 2.5], [8.7, 10.92, 9.15]], "Hf": [[1.72, 6.2, 3.72], [6.71, 2.03, 8.37], [8.62, 8.66, 0.42], [6.42, 3.51, 1.67], [3.02, 5.56, 0.93]], "In": [[3.11, 1.03, 1.29], [5.22, 5.45, 7.26], [0.86, 7.91, 9.94], [0.56, 0.14, 10.49], [3.54, 10.79, 9.2], [3.52, 8.91, 1.23], [7.17, 5.45, 10.41], [4.07, 10.62, 4.4], [6.27, 0.36, 0.55], [0.54, 9.73, 2.3], [4.01, 2.03, 6.84], [5.0, 7.12, 4.0], [9.45, 8.52, 7.61], [3.53, 3.21, 3.87], [1.58, 3.09, 9.47], [4.68, 3.27, 10.14], [1.86, 5.16, 6.93], [8.89, 2.35, 0.01], [7.79, 9.79, 3.31], [10.64, 5.42, 0.32], [0.84, 11.0, 7.24], [9.77, 4.23, 4.64], [3.02, 8.29, 6.72], [10.22, 2.68, 7.53], [6.9, 1.52, 4.53]], "O": [[2.99, 10.43, 2.63], [6.24, 6.14, 5.56], [2.77, 6.52, 5.49], [5.2, 4.81, 0.54], [0.74, 4.94, 5.02], [1.51, 9.2, 0.56], [9.52, 0.25, 10.78], [1.09, 9.04, 6.4], [7.05, 9.68, 1.28], [1.28, 9.81, 9.07], [5.57, 2.86, 3.42], [10.24, 7.48, 0.17], [6.2, 1.5, 6.53], [7.59, 1.76, 1.58], [1.53, 6.07, 10.58], [8.94, 6.02, 3.96], [6.01, 6.5, 9.01], [0.65, 0.69, 1.49], [0.3, 10.55, 4.21], [2.41, 1.21, 10.37], [3.4, 7.39, 2.63], [6.15, 5.37, 3.02], [2.86, 3.9, 10.84], [3.45, 1.47, 4.91], [3.35, 5.06, 3.03], [2.85, 3.49, 7.77], [9.25, 8.6, 5.39], [0.01, 1.57, 6.02], [8.54, 9.04, 9.49], [7.55, 7.03, 0.84], [9.52, 9.31, 2.14], [4.96, 2.03, 0.89], [7.78, 3.42, 4.67], [2.27, 2.62, 2.33], [9.15, 5.16, 9.74], [3.44, 6.39, 7.99], [0.74, 7.94, 3.59], [8.42, 6.77, 7.12], [10.8, 3.22, 0.37], [9.73, 10.57, 7.64], [0.38, 4.4, 8.27], [4.73, 1.55, 8.9], [2.95, 0.17, 7.21], [0.41, 1.51, 8.77], [1.04, 5.4, 1.96], [8.61, 0.37, 4.39], [5.99, 10.9, 3.68], [8.2, 4.58, 1.46], [4.07, 8.9, 8.47], [7.07, 7.83, 3.74], [4.38, 8.78, 5.22], [3.87, 7.22, 0.02], [5.81, 3.83, 8.34], [8.7, 1.99, 8.75], [4.35, 10.45, 0.13], [10.42, 2.59, 3.43], [4.65, 4.01, 5.67], [6.99, 3.22, 10.5], [9.32, 4.32, 6.7], [6.93, 0.35, 9.56], [10.93, 7.11, 8.17]]}}, "density": {"method": "The volume that VASP's r²SCAN+rVV10 gave after the learned potential's quench.", "known_error": "It was 4% from the measured density (root mean square) in 45 oxide glasses and dense films.", "g_per_cm3": 6.63}, "thermal_conductivity": {"method": "Calculated by the harmonic theory of Allen and Feldman, in r²SCAN+rVV10 without spin, by our plane-wave PAW DFT code. That relaxed the cell's atoms again at its volume, to 0.003 eV/Å, and found its force constants by perturbation theory, at 500 eV and Γ. They were interpolated to 4×4×4 wavevectors, with the long-ranged forces of the Born charges. A mode's diffusivity sums its couplings to the others by the heat flux, and we gave that sum's delta function a Gaussian's standard deviation of 1 meV, which is four spacings of the lower half of the modes. The modes have Bose–Einstein statistics, and the structure is frozen at every temperature. Anharmonicity, the long free paths of sound waves, any electrons' heat and a film's interfaces are left out.", "known_error": "It usually reads low, and it failed its check on films. For about 55 bulk oxide glasses at room temperature, it gave a median 0.8 of the measured value, and 0.65 to 1.1 for eight in ten. About a quarter of those were measured as diffusivities, which we multiplied by our own heat capacities. For 19 oxide and nitride films the median was 0.8 too, but that range was 0.5 to 1.6, and it predicted the changes between one laboratory's films no better than assuming none. In–Zn and In–Ga–Zn oxides read 0.45 to 0.75, and no oxide of Hf or Zr could be checked. Other temperatures are nearly unchecked, and the cold values can be much lower still, as Si₃N₄'s was at 100 K.", "at_300_k_w_per_m_k": 0.726, "along_x_y_and_z_at_300_k_w_per_m_k": [0.646, 0.785, 0.748], "by_temperature_w_per_m_k": {"100 K": 0.406, "150 K": 0.532, "200 K": 0.621, "250 K": 0.683, "300 K": 0.726, "400 K": 0.779, "500 K": 0.808, "600 K": 0.825}}, "dielectric_response": {"method": "Perturbation theory in r²SCAN+rVV10 by our DFT code, on a shifted 2×2×2 mesh, with the ions' part from the harmonic modes at Γ. One soft mode can dominate that part in a cell.", "known_error": "These weren't themselves checked against measurements. In 356 oxide cells both constants were a median 2% above those of a method in VASP, whose static constant erred by about 25% against measured oxides. That one was 1.6 to 1.8 times too high for five of nine films with much La or Zr, and only 0.4 to 0.6 of the four highest measured constants, those of Nb₂O₅, SrTa₂O₆, LaLuO₃ and a bismuth borate.", "electronic_dielectric_constant": 4.11, "static_dielectric_constant": 13.4, "mean_born_charges_e": {"Ga": 2.89, "Hf": 4.71, "In": 3.24, "O": -2.14}}, "notes_on_the_results": {"remarks": ["1 of the 6 melts showed Bragg peaks at first, and ended amorphous only when cooled again, faster."]}, "run_times": ["r²SCAN+rVV10 relaxation, perturbation theory with a field and Allen–Feldman sums in our DFT code (100 atoms): 755 s on 16 vCPUs (AMD EPYC)."]}